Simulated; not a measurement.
{"formula": "KTlBr4", "space_group": "Pnna", "property": "electric field gradients and quadrupole couplings", "method": {"name": "r²SCAN+rVV10", "program": "dft", "known_error": "In our tests on 74 crystals, 83 quadrupole couplings of various elements lay typically 10% from the measured ones, and within 25% four times in five, though small ones can be far off."}, "notes": ["The gradients are for atoms at rest. Vzz is the tensor's principal value of largest size. A coupling is the size of eQVzz/h, for the isotope's tabulated quadrupole moment Q (Stone, IAEA, INDC(NDS)-0833, 2021). A site's number counts its element's sites in the structure's order.", "Spin–orbit coupling is left out, which can move the gradients at and beside Tl. In our tests it moved some heavy elements' by next to nothing, and Bi's in Bi₂Se₃ by over half.", "We haven't compared a gradient at Tl with measurement, so the known error doesn't cover it.", "The remaining notes are on the crystal's structure and ground state.", "The gap of a halide in r²SCAN+rVV10 is typically 25 to 35% too narrow, by our tests.", "With spin–orbit coupling a gap in r²SCAN+rVV10 is usually too narrow, so it needn't be nearer the real one than the gap without."], "caution": "Some of these results are doubtful; see the notes after them.", "values": {"sites": {"K": {"Vzz_1e21_V_per_m2": -0.3, "asymmetry": 0.83, "isotope": "39K", "quadrupole_coupling_size_MHz": 0.436, "highest_NQR_line_MHz": 0.241}, "Tl": {"Vzz_1e21_V_per_m2": -8.77, "asymmetry": 0.55}, "Br1": {"Vzz_1e21_V_per_m2": 42.8, "asymmetry": 0.07, "Vzz_axis": "towards a neighbouring Tl", "isotope": "79Br", "quadrupole_coupling_size_MHz": 319, "highest_NQR_line_MHz": 160}, "Br2": {"Vzz_1e21_V_per_m2": 43.5, "asymmetry": 0.12, "Vzz_axis": "towards a neighbouring Tl", "isotope": "79Br", "quadrupole_coupling_size_MHz": 324, "highest_NQR_line_MHz": 163}}}, "structure": {"cell": {"a": 7.927, "b": 10.193, "c": 10.382}, "sites": [["K", "4d", 0.1779, 0.25, 0.25], ["Tl", "4c", 0.25, 0, 0.676], ["Br", "8e", 0.0088, 0.5462, 0.3232], ["Br", "8e", 0.1421, 0.6968, 0.959]], "relaxed_in": "r²SCAN+rVV10", "starting_structure": "a calculated one from the Materials Project"}, "ground_state": {"method": "r²SCAN+rVV10", "program": "dft", "energy_above_hull_meV_per_atom": 0, "magnetic_order": "none"}, "notes_on_the_results": {"notes": ["By Löwdin's projections, Br1's p orbital along the axis of Vzz holds 1.55 electrons, and the two across it 1.93 each on average; Br2's p orbital along the axis of Vzz holds 1.53 electrons, and the two across it 1.93 each on average. These counts move charge from anions to cations, so they compare only between sites with like neighbours, and to about 0.03 electron. In our tests such counts followed large changes of a gradient, but not always those of about 10%.", "Where the asymmetry is near 1, Vzz's sign and axis say little."]}, "run_times": {"this_property": ["r²SCAN+rVV10 single point with electric field gradients (24 atoms, 54 k-points): 14 s on 16 vCPUs (AMD EPYC).", "r²SCAN+rVV10 single point (24 atoms, 54 k-points): 27 s on 16 vCPUs (AMD EPYC).", "Together these used 11 vCPU-minutes."]}}